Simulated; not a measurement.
{"capacitor": "A film of polar (Pca2₁) Hf₀.₅Zr₀.₅O₂ (001), 8 cation planes thick, at the polar bulk's lattice, between RuAl(110) electrodes, with 1 O added for each outermost cation at the top face", "model": "It's a periodic stack at 0 K, which starts as one domain with abrupt, coherent interfaces, though the search may move their outermost anions. One slab of the electrode joins the film's top to the next image's bottom, which shorts the capacitor. The cell's area is 79.2 Å², each plane has 6 of the film's cations, and the electrodes are strained onto it. The alloy is one ordered arrangement, with the same composition in every layer, so its gap can differ from a random alloy's. Unless a change is named, the film starts stoichiometric, with each face ending in half of a plane of O, one for each outermost cation. Polarisation is counted from the cubic fluorite's, with every O kept between its two planes of cations.", "method": "Plane-wave PAW DFT in VASP 6.6.1 at 520 eV, with 2 irreducible k-points, Gaussian smearing of 0.15 eV and no spin. For each face the learned potential PET-MAD proposed structures, from a basin-hopping search of the registry and the outermost atoms' places, at one orientation of the electrode. Where it found several low ones, they were ranked by three DFT steps each, in a film of 6 cation planes whose middle was held as in the bulk. The whole stack's atoms and its third cell vector were then relaxed in r²SCAN+rVV10, with PET-MAD proposing the steps. Every other method is a single point on that structure. A barrier is the distance from the Fermi level to the film's band edge, extrapolated to its outermost cations along the straight line of the electrostatic potential at its middle's atoms, whose slope is the field. In a polar (001) fluorite that line is fitted with a tail from each face, which falls to 31% a plane, so its field is the one that the middle would have without the faces' distortions. r²SCAN+rVV10's edges are those of a crystal that repeats the film's middle, on a Γ-centred mesh and without spin–orbit coupling. Each other method's edges are those, moved by its difference from r²SCAN+rVV10 in the bulk. r²SCAN+rVV10, PBEsol, LDA and RPBE, whose gaps are too small, are each self-consistent in the whole stack, as is TASK, whose gap is wider. The values with HSE06's edges keep r²SCAN+rVV10's potential and Fermi level in the stack. The polarisation is the Berry phase of the crystal that repeats the middle, and the displacement field adds the electrons' response to the film's field, by PBEsol's optical permittivity. A layer's offset is null where it lacks a fifth or more of the bulk's anions. A contact is a pair within 1.2 times the sum of its covalent radii, and isn't a bond where anions lie between two metals.", "known_errors": "These ideal interfaces miss our marks against measured ones, which are rough, oxidised and full of defects. Our 52 barriers with HSE06's edges are a mean of 0.6 eV (28%) off, counting three that we couldn't calculate as wholly wrong, and their changes between electrodes 0.47 eV (94%), with 71% of signs right. In GaN the Fermi level always came out too near the valence band, by up to 1.2 eV. In our own tests, HSE06 in the whole stack differed from its edges alone by a mean of 0.15 eV, and by up to 0.7 (25%). An electrode twice as thick moved two stacks' barriers by up to 0.07 eV (3%), and Quantum ESPRESSO matched VASP's PBEsol barriers to a mean of 0.01 eV (under 1%). The barriers' changes on switching also miss our mark. Eight are a mean of 0.7 eV (130%) from measured ones, which is worse than guessing no change. SrRuO₃'s screening length on BaTiO₃ is 2.1 and 3.4 times two measured ones. An electrode twice as thick moved two stacks' changes by 0.05 eV (14 and 10%). The four built-in voltages that we checked against measurements were a mean of 1.3 V (about 190%) off, and two had the wrong sign. These energies have no measured values to be checked against. Faces of nearly the same energy can have very different barriers, and the search can miss a lower one. Between HfO₂, Hf₀.₅Zr₀.₅O₂ and ZrO₂ on one electrode, beyond the usual shift between those films, 30% of the barriers differed by over 0.25 eV (14% of their mean), and the worst by 2.5 eV, which can reverse the change on switching. So such a difference may come from the face that was found, and not from the film or electrode.", "numerical_checks": {"polarised_upwards": "The relaxation took 8 DFT points, and left a largest force of 0.027 eV/Å. With the faces' tails fitted, r²SCAN+rVV10's voltage across the film, as the top's barrier less the bottom's, is -0.09 V, where a plain line gives -0.16. A single point with spin ended with moments of up to 0.56 µB, on Ru, and an energy 0.016 eV a cell lower. A finer k-mesh moves PBEsol's barriers by up to 0.011 eV (0.3% of its gap), and the voltage across the film from -0.046 to -0.066 V (by 43%). Spin moves r²SCAN+rVV10's barriers by up to 0.011 eV (0.2% of its gap), and the voltage across the film from -0.089 to -0.080 V (by 10%).", "polarised_downwards": "The relaxation took 7 DFT points, and left a largest force of 0.030 eV/Å. With the faces' tails fitted, r²SCAN+rVV10's voltage across the film, as the top's barrier less the bottom's, is -0.06 V, where a plain line gives 0.14. A single point with spin, repeated with a tighter tolerance as it hadn't settled, ended with moments of up to 0.39 µB, on Ru, and an energy 0.010 eV a cell lower. A finer k-mesh moves PBEsol's barriers by up to 0.012 eV (0.3% of its gap), and the voltage across the film from -0.071 to -0.059 V (by 17%). Spin moves r²SCAN+rVV10's barriers by up to 0.007 eV (0.2% of its gap), and the voltage across the film from -0.063 to -0.055 V (by 12%)."}, "the_film's_bulk": {"lattice": "stress-free", "atoms_in_its_cell": 12, "that_cell's_r²SCAN+rVV10_edges_A": [5.245, 5.035, 5.057], "angles_deg": [90.0, 90.0, 90.0], "gaps_eV": {"r²SCAN+rVV10": 4.59, "PBEsol": 4.03, "LDA": 3.97, "RPBE": 4.14, "TASK": 5.33, "HSE06": 5.75}, "the_polar_phase's_r²SCAN+rVV10_polarisation_across_the_film_uC_per_cm2": 54.7, "its_PBEsol_optical_permittivity": 5.22}, "the_electrodes": {"crystal": "CsCl-type RuAl", "face": "RuAl(110)", "r²SCAN+rVV10_bulk_a_b_c_A": [2.981, 2.981, 2.981], "principal_strains_to_fit_the_film_percent": [3.4, 1.6], "atomic_planes": 5, "atoms_in_its_first_plane": {"Al": 6, "Ru": 6}}, "on_switching": {"about": "Each polarity has its own lowest interfaces, so these include any change in their bonding or registry, which a real electrode may not follow. The effective screening length is ε₀ times the barrier's change over the displacement field's, and is negative where that bonding outweighs the imperfect screening.", "the_bottom_electrode": {"electron_barrier_with_the_polarisation_pointing_away_less_towards_it_eV": {"r²SCAN+rVV10": -0.13, "PBEsol": -0.13, "LDA": -0.13, "RPBE": -0.15, "TASK": -0.16, "the_methods_agree_in_sign": "yes", "PBEsol_on_a_finer_k-mesh": -0.12, "r²SCAN+rVV10_with_spin": -0.14}, "r²SCAN+rVV10_effective_screening_length_A": -0.011}, "the_top_electrode": {"electron_barrier_with_the_polarisation_pointing_away_less_towards_it_eV": {"r²SCAN+rVV10": 0.16, "PBEsol": 0.1, "LDA": 0.1, "RPBE": 0.11, "TASK": 0.25, "the_methods_agree_in_sign": "yes", "PBEsol_on_a_finer_k-mesh": 0.12, "r²SCAN+rVV10_with_spin": 0.17}, "r²SCAN+rVV10_effective_screening_length_A": 0.013}, "built-in_voltage_as_the_top's_electron_barrier_less_the_bottom's_interpolated_to_no_displacement_field_V": {"r²SCAN+rVV10": -0.08, "PBEsol": -0.06, "LDA": -0.05, "RPBE": -0.07, "TASK": -0.07, "the_methods_agree_in_sign": "yes"}, "mean_of_the_two_electron_barriers_upwards_less_downwards_eV": {"r²SCAN+rVV10": -0.15, "PBEsol": -0.11, "LDA": -0.11, "RPBE": -0.13, "TASK": -0.2, "the_methods_agree_in_sign": "yes"}, "energy_polarised_upwards_less_downwards_J_per_m2": {"r²SCAN+rVV10": -0.29, "PBEsol": -0.34, "LDA": -0.34, "RPBE": -0.4, "the_methods_agree_in_sign": "yes", "PBEsol_on_a_finer_k-mesh": -0.34, "r²SCAN+rVV10_with_spin": -0.29}, "r²SCAN+rVV10_voltage_on_the_top_electrode_that_would_make_both_equally_stable_to_first_order_V": 0.26}, "what_the_change_does": {"about": "These are against the same capacitor with no change. The changed face was searched afresh, so they include any change in its reconstruction or registry, which can outweigh a small change's own effect. The O comes from O₂ at 0 K, with no zero-point energy or correction of the molecule's binding.", "without_the_change": "It stays polar, with 100% of the bulk's polarisation across its middle.", "polarised_upwards": {"outcome": "It stays polar, with 98% of the bulk's polarisation across its middle.", "shift_of_the_top's_electron_barrier_eV": {"r²SCAN+rVV10": -0.15, "PBEsol": -0.11, "LDA": -0.1, "RPBE": -0.13, "TASK": -0.19, "the_methods_agree_in_sign": "yes"}, "energy_of_the_change_eV_for_each_atom_added": {"r²SCAN+rVV10": -3.87, "PBEsol": -3.58, "LDA": -4.07, "RPBE": -3.06, "the_methods_agree_in_sign": "yes", "PBEsol_on_a_finer_k-mesh": -3.6, "r²SCAN+rVV10_with_spin": -3.87}}, "polarised_downwards": {"outcome": "It stays polar, with 100% of the bulk's polarisation across its middle.", "shift_of_the_top's_electron_barrier_eV": {"r²SCAN+rVV10": 0.05, "PBEsol": 0.04, "LDA": 0.05, "RPBE": 0.05, "TASK": 0.1, "the_methods_agree_in_sign": "too close to tell"}, "energy_of_the_change_eV_for_each_atom_added": {"r²SCAN+rVV10": -3.63, "PBEsol": -3.3, "LDA": -3.79, "RPBE": -2.72, "the_methods_agree_in_sign": "yes", "PBEsol_on_a_finer_k-mesh": -3.32, "r²SCAN+rVV10_with_spin": -3.63}}}, "polarised_upwards": {"outcome": "It stays polar, with 98% of the bulk's polarisation across its middle.", "between_the_outermost_cation_planes_A": 17.65, "barriers_at_the_bottom_and_top_eV": {"HSE06's edges on r²SCAN+rVV10's line-up": {"for_electrons": [2.04, 1.95], "for_holes": [3.73, 3.82]}, "r²SCAN+rVV10": {"for_electrons": [1.62, 1.53], "for_holes": [3.0, 3.08]}, "PBEsol": {"for_electrons": [1.38, 1.33], "for_holes": [2.67, 2.71]}, "LDA": {"for_electrons": [1.32, 1.28], "for_holes": [2.67, 2.71]}, "RPBE": {"for_electrons": [1.43, 1.38], "for_holes": [2.72, 2.77]}, "TASK": {"for_electrons": [1.95, 1.84], "for_holes": [3.39, 3.5]}, "PBEsol_on_a_finer_k-mesh": {"for_electrons": [1.38, 1.32], "for_holes": [2.66, 2.72]}, "r²SCAN+rVV10_with_spin": {"for_electrons": [1.6, 1.53], "for_holes": [3.01, 3.09]}}, "upward_field_in_the_film_MV_per_cm": {"r²SCAN+rVV10": -0.5, "PBEsol": -0.3, "LDA": -0.2, "RPBE": -0.3, "TASK": -0.6}, "r²SCAN+rVV10_in_the_middle": {"upward_polarisation_of_its_structure_at_no_field_uC_per_cm2": 53.7, "upward_displacement_field_uC_per_cm2": 53.5, "strain_across_the_film_percent": 0.0}, "r²SCAN+rVV10_cation_planes_from_the_bottom": {"height_A": [0.0, 2.5, 5.04, 7.57, 10.1, 12.62, 15.17, 17.65], "cations'_offset_above_their_layer's_anions_A": [null, 0.27, 0.28, 0.29, 0.29, 0.28, 0.29, 0.2], "that_offset_in_the_bulk_A": [0.29, 0.29, 0.29, 0.29, 0.29, 0.29, 0.29, 0.29], "states_at_the_Fermi_level_per_eV_and_cation": [0.066, 0.0036, 0.00028, 2e-05, 1.5e-05, 0.0002, 0.003, 0.041], "cations'_mean_Bader_charge_e": [2.49, 2.67, 2.67, 2.67, 2.67, 2.67, 2.66, 2.61]}, "r²SCAN+rVV10_interfaces": {"bottom": {"outermost_cations_to_the_electrode's_first_plane_A": 2.72, "that_plane's_buckling_A": 0.28, "outermost_non-metals'_heights_beyond_those_cations_A": {"O": [1.18, 1.18, 1.19, 1.39, 1.4, 1.57]}, "contacts_from_the_film_to_the_electrode": [{"pair": "O–Al", "per_nm2": 7.6, "shortest_and_mean_A": [1.83, 1.86]}, {"pair": "O–Ru", "per_nm2": 11.4, "shortest_and_mean_A": [2.14, 2.22]}, {"pair": "Zr–Ru", "per_nm2": 6.3, "shortest_and_mean_A": [2.7, 3.25]}, {"pair": "Hf–Ru", "per_nm2": 6.3, "shortest_and_mean_A": [2.75, 3.31]}, {"pair": "Zr–Al", "per_nm2": 2.5, "shortest_and_mean_A": [2.95, 2.97]}, {"pair": "Hf–Al", "per_nm2": 5.0, "shortest_and_mean_A": [3.09, 3.24]}], "Bader_charge_of_the_electrode's_nearer_half_e_per_nm2": 3.46, "outermost_non-metals'_mean_Bader_charges_e": {"O": -1.39}, "search": "PET-MAD relaxed 192 structures, and DFT tried 4. In J/m² over the chosen one they had 0.02, 0.00, 0.06, 0.20 in r²SCAN+rVV10, roughly, and -0.03, 0.00, 0.01, 0.13 on PET-MAD."}, "top": {"outermost_cations_to_the_electrode's_first_plane_A": 2.76, "that_plane's_buckling_A": 0.96, "outermost_non-metals'_heights_beyond_those_cations_A": {"O": [0.55, 0.62, 0.68, 0.77, 1.04, 1.1, 1.19, 1.3, 1.34, 1.4, 1.44, 1.54]}, "contacts_from_the_film_to_the_electrode": [{"pair": "O–Al", "per_nm2": 13.9, "shortest_and_mean_A": [1.79, 1.89]}, {"pair": "O–Ru", "per_nm2": 12.6, "shortest_and_mean_A": [1.95, 2.17]}, {"pair": "Zr–Ru", "per_nm2": 6.3, "shortest_and_mean_A": [2.95, 3.31]}, {"pair": "Hf–Al", "per_nm2": 5.0, "shortest_and_mean_A": [2.95, 3.06]}, {"pair": "Zr–Al", "per_nm2": 6.3, "shortest_and_mean_A": [2.96, 3.2]}, {"pair": "Hf–Ru", "per_nm2": 3.8, "shortest_and_mean_A": [3.01, 3.2]}], "the_film_is_reconstructed_here": "Its atoms under the outermost cations lie up to 0.5 Å from the bulk's sites.", "Bader_charge_of_the_electrode's_nearer_half_e_per_nm2": 9.33, "outermost_non-metals'_mean_Bader_charges_e": {"O": -1.36}, "search": "PET-MAD relaxed 192 structures, and DFT tried 4. In J/m² over the chosen one they had 0.00, 0.03, 0.14, 0.04 in r²SCAN+rVV10, roughly, and 0.00, 0.10, 0.15, 0.16 on PET-MAD."}}, "r²SCAN+rVV10_structure": {"formula": "O102Hf24Zr24Al30Ru30", "cell_A": [[5.245, 0.0, 0.0], [0.005, 15.105, 0.0], [0.001, 6.36, 31.376]], "only_these_atoms_are_printed": "those from 0.7 Å inside the outermost cations' planes to 3.7 Å outside", "atoms_x_y_z_A": "Al 5.09 0.43 -2.92; Al 1.74 2.68 -2.89; Al 3.68 12.90 -2.71; Ru 0.65 5.26 -2.71; Ru 4.15 10.38 -2.70; Al 5.21 7.67 -2.69; Ru 1.04 12.82 -2.68; Ru 2.52 7.93 -2.67; Al 1.50 10.38 -2.67; Ru 2.55 0.21 -2.66; Al 3.24 5.37 -2.64; Ru 4.32 2.89 -2.64; O 0.80 14.75 -1.57; O 4.21 8.54 -1.40; O 0.92 3.44 -1.39; O 3.44 4.20 -1.19; O 1.57 9.25 -1.18; O 3.55 14.01 -1.18; Hf 5.16 4.95 -0.08; Zr 2.52 2.62 -0.05; Hf 5.14 9.96 -0.01; Zr 2.46 12.61 0.01; Zr 2.50 7.67 0.02; Hf 5.01 15.01 0.12; O 3.40 10.98 0.67; O 0.82 6.64 0.69; Zr 2.53 10.25 17.35; Hf 5.17 7.32 17.42; Hf 0.06 2.62 17.72; Hf 0.18 12.74 17.75; Zr 2.72 15.04 17.81; Zr 2.65 4.89 17.83; O 4.22 11.17 18.20; O 1.67 6.63 18.27; O 4.40 0.91 18.32; O 1.72 1.59 18.42; O 1.74 11.65 18.68; O 0.96 4.12 18.75; O 4.20 6.15 18.84; O 3.66 3.41 18.95; O 1.09 14.18 18.99; O 3.82 13.52 19.05; O 2.63 9.22 19.09; O 0.07 8.39 19.19; Al 3.35 11.78 19.74; Al 1.29 9.18 20.27; Ru 2.58 6.50 20.29; Al 1.61 1.55 20.30; Al 5.22 6.73 20.31; Ru 4.22 1.63 20.35; Al 5.07 14.31 20.36; Al 3.49 4.12 20.59; Ru 2.48 14.14 20.62; Ru 3.93 9.19 20.68; Ru 0.77 11.74 20.69; Ru 0.89 4.10 20.70"}}, "polarised_downwards": {"outcome": "It stays polar, with 100% of the bulk's polarisation across its middle.", "between_the_outermost_cation_planes_A": 17.56, "barriers_at_the_bottom_and_top_eV": {"HSE06's edges on r²SCAN+rVV10's line-up": {"for_electrons": [2.17, 2.11], "for_holes": [3.61, 3.67]}, "r²SCAN+rVV10": {"for_electrons": [1.75, 1.69], "for_holes": [2.87, 2.93]}, "PBEsol": {"for_electrons": [1.5, 1.43], "for_holes": [2.55, 2.62]}, "LDA": {"for_electrons": [1.44, 1.38], "for_holes": [2.56, 2.62]}, "RPBE": {"for_electrons": [1.58, 1.5], "for_holes": [2.59, 2.67]}, "TASK": {"for_electrons": [2.11, 2.09], "for_holes": [3.24, 3.27]}, "PBEsol_on_a_finer_k-mesh": {"for_electrons": [1.5, 1.44], "for_holes": [2.55, 2.61]}, "r²SCAN+rVV10_with_spin": {"for_electrons": [1.75, 1.69], "for_holes": [2.87, 2.93]}}, "upward_field_in_the_film_MV_per_cm": {"r²SCAN+rVV10": -0.4, "PBEsol": -0.4, "LDA": -0.4, "RPBE": -0.5, "TASK": -0.1}, "r²SCAN+rVV10_in_the_middle": {"upward_polarisation_of_its_structure_at_no_field_uC_per_cm2": -54.7, "upward_displacement_field_uC_per_cm2": -54.8, "strain_across_the_film_percent": -0.1}, "r²SCAN+rVV10_cation_planes_from_the_bottom": {"height_A": [0.0, 2.42, 4.94, 7.46, 9.99, 12.52, 15.06, 17.56], "cations'_offset_above_their_layer's_anions_A": [null, -0.3, -0.29, -0.29, -0.29, -0.29, -0.27, -0.29], "that_offset_in_the_bulk_A": [-0.29, -0.29, -0.29, -0.29, -0.29, -0.29, -0.29, -0.29], "states_at_the_Fermi_level_per_eV_and_cation": [0.091, 0.0045, 0.00037, 2.9e-05, 5.5e-06, 5.2e-05, 0.00087, 0.014], "cations'_mean_Bader_charge_e": [2.34, 2.66, 2.67, 2.67, 2.67, 2.67, 2.67, 2.66]}, "r²SCAN+rVV10_interfaces": {"bottom": {"outermost_cations_to_the_electrode's_first_plane_A": 2.43, "that_plane's_buckling_A": 0.51, "outermost_non-metals'_heights_beyond_those_cations_A": {"O": [0.03, 0.16, 0.7, 0.73, 0.75, 0.94]}, "contacts_from_the_film_to_the_electrode": [{"pair": "O–Al", "per_nm2": 5.0, "shortest_and_mean_A": [1.82, 1.92]}, {"pair": "O–Ru", "per_nm2": 6.3, "shortest_and_mean_A": [2.17, 2.29]}, {"pair": "Zr–Ru", "per_nm2": 7.6, "shortest_and_mean_A": [2.47, 3.02]}, {"pair": "Hf–Ru", "per_nm2": 7.6, "shortest_and_mean_A": [2.58, 3.12]}, {"pair": "Zr–Al", "per_nm2": 6.3, "shortest_and_mean_A": [2.81, 3.04]}, {"pair": "Hf–Al", "per_nm2": 6.3, "shortest_and_mean_A": [2.82, 3.2]}], "the_film_is_reconstructed_here": "Its atoms under the outermost cations lie up to 0.7 Å from the bulk's sites.", "Bader_charge_of_the_electrode's_nearer_half_e_per_nm2": -0.16, "outermost_non-metals'_mean_Bader_charges_e": {"O": -1.37}, "search": "PET-MAD relaxed 192 structures, and DFT tried 4. In J/m² over the chosen one they had 0.00, 0.00, 0.08, 0.04 in r²SCAN+rVV10, roughly, and 0.00, 0.00, 0.03, 0.04 on PET-MAD."}, "top": {"outermost_cations_to_the_electrode's_first_plane_A": 2.88, "that_plane's_buckling_A": 0.76, "outermost_non-metals'_heights_beyond_those_cations_A": {"O": [1.12, 1.31, 1.39, 1.4, 1.46, 1.57, 1.65, 1.74, 1.74, 1.75, 1.81, 1.85]}, "contacts_from_the_film_to_the_electrode": [{"pair": "O–Al", "per_nm2": 21.5, "shortest_and_mean_A": [1.75, 1.9]}, {"pair": "O–Ru", "per_nm2": 20.2, "shortest_and_mean_A": [2.03, 2.18]}, {"pair": "Hf–Al", "per_nm2": 3.8, "shortest_and_mean_A": [2.96, 3.19]}, {"pair": "Zr–Al", "per_nm2": 6.3, "shortest_and_mean_A": [3.01, 3.25]}, {"pair": "Hf–Ru", "per_nm2": 2.5, "shortest_and_mean_A": [3.02, 3.15]}, {"pair": "Zr–Ru", "per_nm2": 5.0, "shortest_and_mean_A": [3.32, 3.47]}], "Bader_charge_of_the_electrode's_nearer_half_e_per_nm2": 13.76, "outermost_non-metals'_mean_Bader_charges_e": {"O": -1.39}, "search": "PET-MAD relaxed 192 structures, and DFT tried 4. In J/m² over the chosen one they had 0.00, 0.19, 0.26, 0.29 in r²SCAN+rVV10, roughly, and 0.00, 0.29, 0.30, 0.31 on PET-MAD."}}, "r²SCAN+rVV10_structure": {"formula": "O102Hf24Zr24Al30Ru30", "cell_A": [[5.245, 0.0, 0.0], [0.005, 15.105, 0.0], [-0.421, -5.28, 31.205]], "only_these_atoms_are_printed": "those from 0.7 Å inside the outermost cations' planes to 3.7 Å outside", "atoms_x_y_z_A": "Al 2.26 5.61 -2.72; Al 0.49 3.08 -2.70; Al 3.87 0.77 -2.60; Ru 3.02 10.69 -2.58; Al 3.98 8.01 -2.55; Ru 4.99 12.97 -2.35; Ru 1.42 8.12 -2.34; Ru 3.08 3.22 -2.32; Al 0.38 10.54 -2.30; Al 2.30 13.23 -2.28; Ru 4.91 5.55 -2.21; Ru 1.28 0.54 -2.21; O 4.63 0.67 -0.94; O 3.34 8.15 -0.75; O 3.40 13.38 -0.73; O 0.63 9.33 -0.70; Zr 2.63 10.06 -0.23; O 3.13 3.07 -0.16; Hf 5.15 7.43 -0.05; Zr 2.67 0.14 -0.03; O 0.49 4.43 -0.03; Zr 2.47 4.97 0.01; Hf 5.07 2.48 0.10; Hf 5.24 12.78 0.21; O 4.47 13.53 16.87; Zr 2.76 12.52 17.53; Zr 2.78 7.47 17.54; Hf 0.18 5.11 17.56; Zr 2.76 2.41 17.56; Hf 0.19 10.11 17.59; Hf 0.16 0.16 17.61; O 1.76 1.02 18.69; O 4.36 1.49 18.87; O 1.57 6.41 18.95; O 1.82 11.13 18.96; O 4.36 11.34 19.02; O 4.24 6.23 19.13; O 2.98 8.74 19.21; O 0.43 8.81 19.30; O 3.08 13.65 19.31; O 0.28 4.01 19.31; O 2.89 3.57 19.37; O 0.46 14.06 19.42; Al 2.12 0.04 20.10; Al 3.13 10.36 20.14; Al 4.36 2.87 20.16; Al 4.53 12.87 20.16; Al 1.68 7.85 20.32; Al 0.20 5.46 20.49; Ru 2.84 5.42 20.49; Ru 4.34 7.87 20.54; Ru 0.57 10.39 20.57; Ru 1.87 12.71 20.72; Ru 4.63 0.45 20.79; Ru 1.58 3.03 20.86"}}, "notes_on_the_results": {"doubts": ["With the film polarised downwards, the top electrode's plane 1, counted from the film, rearranged, with atoms 0.6 Å (rms) from its crystal's sites."]}, "run_times": ["r²SCAN+rVV10 relaxation of the film's bulk crystal in VASP (12 atoms): 974 s on 32 vCPUs (AMD EPYC).", "r²SCAN+rVV10, PBEsol, LDA, RPBE, TASK band edges of the film's bulk crystal in VASP (12 atoms): 110 s on 32 vCPUs (AMD EPYC).", "HSE06 band edges of the film's bulk crystal in VASP (12 atoms): 2,856 s on 32 vCPUs (AMD EPYC).", "r²SCAN+rVV10 Berry phases and PBEsol optical permittivity of the film's bulk crystal in VASP (12 atoms): 1,084 s on 32 vCPUs (AMD EPYC).", "r²SCAN+rVV10 relaxation of an electrode's bulk crystal in VASP (2 atoms): 301 s on 16 vCPUs (AMD EPYC).", "r²SCAN+rVV10 relaxation and single points of a molecule in VASP (2 atoms): 313 s on 16 vCPUs (AMD EPYC).", "search for an interface's structure with the learned potential PET-MAD, 4 runs (132 to 138 atoms): 756 to 1,115 s each on 32 vCPUs (AMD EPYC).", "first relaxation of a capacitor with the learned potential PET-MAD, 18 runs (168 to 210 atoms): 17 to 46 s each on 8 vCPUs (AMD EPYC, Intel Xeon).", "r²SCAN+rVV10 relaxation of a capacitor in VASP, with steps from PET-MAD, 19 runs (168 to 210 atoms): 1,709 to 7,126 s each on 32 vCPUs (AMD EPYC, Intel Xeon).", "r²SCAN+rVV10 single point of a capacitor in VASP, with Bader charges by critic2, 3 runs (204 to 210 atoms): 1,232 to 1,427 s each on 32 vCPUs (Intel Xeon).", "PBEsol, LDA, RPBE single points of a capacitor in VASP, 3 runs (204 to 210 atoms): 1,660 to 1,977 s each on 32 vCPUs (AMD EPYC).", "PBEsol single point of a capacitor in VASP, 3 runs (204 to 210 atoms): 1,155 to 2,000 s each on 32 vCPUs (AMD EPYC, Intel Xeon).", "r²SCAN+rVV10 single point of a capacitor with spin in VASP, 3 runs (204 to 210 atoms): 3,017 to 3,864 s each on 32 vCPUs (AMD EPYC).", "TASK single point of a capacitor in VASP, 3 runs (204 to 210 atoms): 1,587 to 1,963 s each on 32 vCPUs (AMD EPYC).", "r²SCAN+rVV10 band edges and Berry phase of a crystal that repeats the film's middle in VASP, 3 runs (12 atoms): 102 to 408 s each on 32 vCPUs (AMD EPYC).", "tighter r²SCAN+rVV10 single point of a capacitor with spin in VASP (210 atoms): 4,395 s on 32 vCPUs (AMD EPYC)."]}